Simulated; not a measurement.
{"formula": "SrGa2Si2O8", "space_group": "P2_1/c", "property": "relaxed structure and formation energy", "method": {"name": "r²SCAN", "program": "dft", "known_error": "On oxides and halides in our tests, it missed measured formation enthalpies by 0.07 eV per atom and volumes by 1% on average. Its competing phases and elements may have used one too. Put on one zero, their energies agreed within 0.13 meV per atom in nine of ten, but about one magnetic run in fifty ended in another state."}, "notes": ["A learned potential took the relaxation's first steps, and DFT finished it. No distortion of lower symmetry was looked for, except any that an order of spins or orbitals brings, so the crystal may be unstable against one.", "The hull is built from a list of measured and predicted phases of these elements, in the same method. Most of those were relaxed by a learned potential and then loosely by DFT, which in a few left the potential's cell as it was.", "A label such as Ga1 counts that element's sites, in the structure's order.", "The gap in r²SCAN is typically 20 to 30% too narrow, by our tests."], "caution": "Some of these results are doubtful; see the notes after them.", "structure": {"cell": {"a": 8.406, "b": 9.512, "c": 9.01, "beta": 90.72}, "sites": [["Sr", "4e", 0.2484, 0.0865, 0.1113], ["Ga", "4e", 0.0731, 0.6902, 0.0534], ["Ga", "4e", 0.4305, 0.0747, 0.7282], ["Si", "4e", 0.0595, 0.0817, 0.7435], ["Si", "4e", 0.4463, 0.7008, 0.062], ["O", "4e", 0.0115, 0.0689, 0.3098], ["O", "4e", 0.0593, 0.6285, 0.6232], ["O", "4e", 0.0635, 0.1932, 0.6074], ["O", "4e", 0.2365, 0.0741, 0.8197], ["O", "4e", 0.2747, 0.6441, 0.0067], ["O", "4e", 0.4261, 0.1965, 0.5727], ["O", "4e", 0.4382, 0.6363, 0.6193], ["O", "4e", 0.4842, 0.0985, 0.3058]], "relaxed_in": "r²SCAN", "before_relaxation": {"source": "a calculated one from the Materials Project", "space_group": "P2_1/c", "cell": {"a": 8.392, "b": 9.504, "c": 9.001, "beta": 90.74}, "sites": [["Sr", "4e", 0.2483, 0.086, 0.1114], ["Ga", "4e", 0.0721, 0.6893, 0.0532], ["Ga", "4e", 0.431, 0.0747, 0.728], ["Si", "4e", 0.0598, 0.0818, 0.7443], ["Si", "4e", 0.4458, 0.701, 0.0618], ["O", "4e", 0.0124, 0.0682, 0.3094], ["O", "4e", 0.0587, 0.6288, 0.6225], ["O", "4e", 0.0645, 0.193, 0.608], ["O", "4e", 0.2368, 0.0734, 0.8203], ["O", "4e", 0.2744, 0.6435, 0.0067], ["O", "4e", 0.4265, 0.1971, 0.5728], ["O", "4e", 0.4371, 0.6362, 0.6192], ["O", "4e", 0.4839, 0.0989, 0.3061]]}}, "values": {"formation_energy_eV_per_atom": -2.784, "energy_above_hull_meV_per_atom": 0, "cohesive_energy_eV_per_atom": 5.82, "band_gap_eV": 4.77, "gap_is_direct": true, "least_direct_gap_eV": 4.77, "density_g_per_cm3": 3.79, "volume_Å3_per_atom": 13.85, "magnetic_order": "none", "dimensions_of_bonding": 3, "is_polar": false, "nearest_neighbours_Å": {"Si–O": 1.61, "Ga–O": 1.8, "Sr–O": 2.57}, "neighbours": {"Sr": "7 O at 2.57 to 2.70 Å [2 more O at 3.34 to 3.41 Å]", "Ga1 and Ga2": "4 O at 1.80 to 1.85 Å [GaO₄ tetrahedron, angles 100 to 117°]", "Si1 and Si2": "4 O at 1.61 to 1.64 Å [SiO₄ tetrahedron, angles 103 to 115°]", "O1, O2, O3, O4, O6, O7 and O8": "1 Si at 1.62 to 1.64 Å, 1 Ga at 1.82 to 1.85 Å (Si–O–Ga 121 to 128°) and 1 Sr at 2.57 to 2.70 Å", "O5": "1 Si at 1.61 Å and 1 Ga at 1.80 Å (Si–O–Ga 133°)"}, "shortest_distances_of_other_pairs_Å": {"Ga–Si": 3.02, "Sr–Si": 3.32, "Sr–Ga": 3.41, "Ga–Ga": 3.94}, "lowest_mixture_of_other_formulas": [{"formula": "Ga2O3", "space_group": "C2/m", "share_of_atoms": 0.385, "formation_energy_eV_per_atom": -2.087, "structure_is_from": "the Materials Project"}, {"formula": "SrSiO3", "space_group": "C2/c", "share_of_atoms": 0.385, "formation_energy_eV_per_atom": -3.271, "structure_is_from": "the Materials Project"}, {"formula": "SiO2", "space_group": "P3_221", "share_of_atoms": 0.231, "formation_energy_eV_per_atom": -3.021, "structure_is_from": "the Materials Project"}], "energy_above_that_mixture_meV_per_atom": -26}, "measured": ["Measured on SrGa2Si2O8 (C2/c): volume 13.97 Å³/atom (diffraction)."], "notes_on_the_results": {"notes": ["Through its 7 O, Sr shares edges with 1 Ga and 1 Si, and corners with 5 Ga and 5 Si. Through its 4 O, Ga1 shares corners with 3 Sr and 4 Si. Through its 4 O, Ga2 shares an edge with 1 Sr, and corners with 2 Sr and 4 Si. Through its 4 O, Si1 shares an edge with 1 Sr, and corners with 2 Sr and 4 Ga. Through its 4 O, Si2 shares corners with 3 Sr and 4 Ga.", "The formation energy is relative to fcc Sr (ferromagnetic in r²SCAN, unlike the real metal; the moments lower that metal by about 8 meV per Sr atom), α-Ga, diamond Si and O₂ molecules.", "Learned potentials relaxed some other structures of this formula and put them higher, and DFT didn't calculate them, so one may still be lower. The nearest is in space group C2/c, and is estimated to lie about 20 meV per atom higher.", "The relaxed crystal is itself among the listed phases, one from the Materials Project, and the Materials Project or the COD lists a sample in its space group.", "No moments survive from a start with parallel spins.", "The band gap is direct, at Γ."]}, "run_times": {"relaxation_and_ground_state": ["The learned potential PET-MAD, first guess at the structure, which DFT may not use (52 atoms): 18 s on 4 vCPUs (AMD EPYC).", "r²SCAN single point, 2 runs (52 atoms): 20 s (54 k-points) and 22 s (16 k-points, spin-polarised) on 16 vCPUs (AMD EPYC).", "r²SCAN relaxation (52 atoms, 16 k-points, 4 steps): 17 s on 16 vCPUs (AMD EPYC).", "r²SCAN single point with band energies, 2 runs (52 atoms, 16 k-points): 14 s (bands at 10 k-points) and 39 s (bands at 68 k-points) on 16 vCPUs (AMD EPYC).", "Together these used 31 vCPU-minutes."]}}